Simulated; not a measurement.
{"formula": "Sc3In2Al", "space_group": "P4/mmm", "property": "altermagnetism and spin splitting", "method": {"name": "r²SCAN", "program": "dft", "known_error": "Its classing of a given order agreed with a second analysis for all 137 antiferromagnets in our tests, so it is as sure as the calculated order and structure."}, "notes": ["The remaining notes are on the crystal's structure and ground state.", "r²SCAN can give a metal moments that are too large, or that the real one lacks, and can choose the wrong order."], "caution": "The crystal's structure or ground state is in some doubt; see the notes after the results.", "structure": {"cell": {"a": 3.152, "c": 12.867}, "sites": [["Sc", "1a", 0, 0, 0], ["Sc", "2g", 0, 0, 0.3447], ["In", "2h", 0.5, 0.5, 0.1712], ["Al", "1d", 0.5, 0.5, 0.5]], "relaxed_in": "r²SCAN", "starting_structure": "a calculated one from the Alexandria database"}, "values": {"is_altermagnet": false, "largest_spin_moment_within_a_sphere_μB": 0.42}, "ground_state": {"method": "r²SCAN", "program": "dft", "energy_above_hull_meV_per_atom": 7, "magnetic_order": "antiferromagnetic", "kind_of_order_is_decided_in_this_method": false}, "notes_on_the_results": {"notes": ["In the calculated order, spins are parallel out to 3.15 Å, and opposed in all of the Sc2–Sc2 pairs at 4.00 Å and in all of the Sc1–Sc2 pairs at 4.44 Å. An element's sites are numbered as they come in the structure. The real crystal's pattern can be another.", "It isn't an altermagnet, since a translation takes one spin's atoms to the other's, which makes the two spins' bands the same at every k-point. None of the orders that were searched is one.", "The remaining notes are on the crystal's structure and ground state.", "The magnetic order is undecided, since the lowest states are too close to rank with confidence."]}}